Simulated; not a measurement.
{"formula": "Sc8Si3Te4Se", "space_group": "R-3m", "property": "orbital make-up of the electronic states", "method": {"name": "r²SCAN, with Löwdin's projections of the states", "program": "our DFT code", "known_error": "In our tests on 61 crystals, our DFT code and VASP agreed within 0.05 eV on a centre and 1 point on a share nine times in ten, but another choice of orbitals often changes a share by 10 to 60% of itself, and typically moves a centre by 0.1 eV, or by 0.3 for an early metal's d and 0.7 for a metal's p."}, "notes": ["Our DFT code projects the states on free atoms' orbitals, made orthogonal by Löwdin's method, and our own script averages over energy, so counts and shares are approximate.", "A shell's centre is the mean energy of the middle 80% of its filled states, over all its element's atoms, and its marks are the means around their 10% and 90% points. Its count includes its share of the bonds, so a formally empty shell has one too.", "Energies are from the Fermi level, and states are counted down to −17 eV. A shell may have gaps between its marks, so its centre is a mean and needn't be a level. Weight in a distant band can pull a mark far out, and the centre too.", "Densities of states are of both spins, and are converged to about 5%, except beside narrow peaks and in dips. Those at the Fermi level are averaged over about 0.1 eV, so beside a steep edge they take in its tail.", "The rest of the states lies in shells that aren't named, such as most elements' outer s, or in no orbital, as between the atoms. Most metals' empty p shells aren't projected on, so their neighbours' counts and shares take in part of that weight.", "The d shell of Sc is wide enough to take in part of the neighbours' states, so its weight in the filled states and at the Fermi level can be too high.", "These states are calculated without spin–orbit coupling, which would split Se 4p and Te 5p."], "structure": {"cell": {"a": 7.986, "c": 20.032}, "sites": [["Sc", "6c", 0, 0, 0.239], ["Sc", "18h", 0.1617, 0.8383, 0.0948], ["Si", "9d", 0.5, 0, 0.5], ["Te", "3a", 0, 0, 0], ["Te", "9e", 0.5, 0, 0], ["Se", "3b", 0, 0, 0.5]], "relaxed_in": "r²SCAN", "starting_structure": "a calculated one from the Alexandria database"}, "values": {"filled_shells": {"Sc 3d": {"electrons_per_atom": 1.8, "centre_eV": -2.6, "lower_mark_eV": -6.7, "upper_mark_eV": -0.6}, "Si 3p": {"electrons_per_atom": 3.4, "centre_eV": -2.06, "lower_mark_eV": -4.1, "upper_mark_eV": -1.2}, "Te 5s": {"electrons_per_atom": 1.7, "centre_eV": -12.23, "lower_mark_eV": -12.8, "upper_mark_eV": -11.1}, "Te 5p": {"electrons_per_atom": 4.7, "centre_eV": -3.84, "lower_mark_eV": -5.3, "upper_mark_eV": -2.2}, "Se 4p": {"electrons_per_atom": 4.8, "centre_eV": -4.82, "lower_mark_eV": -5.6, "upper_mark_eV": -3.3}}, "states_at_the_fermi_level_per_eV_per_atom": 0.33, "mean_states_per_eV_per_atom_in_ranges_from_the_fermi_level": {"−1.5 to 0 eV": 0.28, "−0.3 to 0 eV": 0.25, "0 to 0.3 eV": 0.44, "0 to 1.5 eV": 0.74}, "shares_at_the_fermi_level_percent": {"Sc 3d": 85, "Te 5p": 5, "Si 3p": 4, "Se 4p": 1, "the rest": 6}, "states_at_the_fermi_level_per_eV_per_atom_of_its_element": {"Sc 3d": 0.55, "Si 3p": 0.068, "Te 5s": 0.001, "Te 5p": 0.059, "Se 4p": 0.031}}, "ground_state": {"method": "r²SCAN", "program": "our DFT code", "energy_above_hull_meV_per_atom": 7, "magnetic_order": "none"}, "notes_on_the_results": {"notes": ["Within 1.5 eV of the Fermi level the density of states, per eV and atom and averaged over about 0.1 eV, is highest (1.53) at the upper end of that range. Within 1.5 eV of the Fermi level it is lowest (0.095) at −0.65 eV."]}, "run_times": {"this_property": ["Our DFT code, r²SCAN single point with density of states (16 atoms, 6×6×6 k-mesh, 10×10×10 k-mesh for the density of states): 38 s on 16 vCPUs (AMD EPYC)."]}}